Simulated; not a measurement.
{"formula": "EuIrIn4", "space_group": "Cmcm", "property": "Mössbauer parameters", "of": {"nucleus": "151Eu"}, "method": {"name": "r²SCAN", "program": "dft", "known_error": "In our tests its isomer shifts missed 26 measured ones by 1.3 mm/s on average, of a range of 14."}, "notes": ["The parameters are for atoms at rest. Velocities are for the γ ray of 21.54 keV. The coupling is eQVzz, for the ground level's tabulated quadrupole moment Q of +903 mb (Stone, IAEA, INDC(NDS)-0833, 2021).", "The isomer shift is against EuF₃, from the density at the nucleus by a straight line that is fitted to the measured shifts of 26 sites. It spreads the shifts of Eu(II) about half as widely again as they are measured. For Eu(III) it has held only in oxides and a fluoride. Beside Cl and Br, r²SCAN left that ion partly divalent, and its shift 4 mm/s too low. We haven't compared this nucleus's calculated couplings with measured ones.", "Spin–orbit coupling is left out, which can move the gradients at and beside Eu, Ir and In. In our tests it moved some heavy elements' by next to nothing, and Bi's in Bi₂Se₃ by over half.", "The gradients are those of the magnetic state, whose order, uneven filling of the orbitals or slight distortion can give a site a gradient or an asymmetry that the structure's symmetry forbids.", "In a metal, Eu that is really trivalent or of intermediate valence can come out too nearly divalent, with a shift that is several mm/s too low.", "The remaining notes are on the crystal's structure and ground state.", "A real form can lie above another if it is made at high pressure or temperature. DFT can also misrank two forms, as r²SCAN puts rutile above anatase, and hcp Co above bcc.", "r²SCAN puts Eu's filled 4f levels too high, which narrows the gap of a compound of divalent Eu or closes it, and its volume can be 5% too small.", "r²SCAN can choose the wrong magnetic order in a metal."], "caution": "The crystal's structure or ground state is in some doubt; see the notes after the results.", "values": {"sites": {"Eu": {"isomer_shift_mm_per_s": -9.8, "quadrupole_coupling_mm_per_s": 13.69, "Vzz_1e21_V_per_m2": 10.9, "asymmetry": 0.11, "Vzz_axis": "along c"}}}, "structure": {"cell": {"a": 4.493, "b": 17.055, "c": 7.422}, "sites": [["Eu", "4c", 0, 0.3744, 0.25], ["Ir", "4c", 0, 0.7253, 0.25], ["In", "4a", 0, 0, 0], ["In", "4c", 0, 0.5693, 0.25], ["In", "8f", 0, 0.1853, 0.0483]], "relaxed_in": "r²SCAN", "starting_structure": "a measured one from the Crystallography Open Database"}, "ground_state": {"method": "r²SCAN", "program": "dft", "energy_above_hull_meV_per_atom": 12, "magnetic_order": "antiferromagnetic"}, "notes_on_the_results": {"notes": ["No hyperfine field is given, since in our tests at Eu and Gd its contact part was 3 to 8 times the whole measured field.", "The remaining notes are on the crystal's structure and ground state.", "Another structure of this formula, one built by analogy with a form of CaIrIn₄, in space group Pmma, lies 7 meV per atom below the crystal.", "Spin–orbit coupling takes the ground state's density of states at the Fermi level from 0.50 to 0.66 per eV per atom. So large a change may come from a sharp peak, and is then unreliable."]}, "run_times": {"this_property": ["r²SCAN single point with electric field gradients, 2 runs (24 atoms, spin-polarised): 83 s (168 k-points) and 2.1 min (336 k-points) on 16 vCPUs (AMD EPYC)."]}}